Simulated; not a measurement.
{"formula": "CaLa2Cu", "space_group": "P4/mmm", "property": "electric field gradients and quadrupole couplings", "method": {"name": "r²SCAN", "program": "dft", "known_error": "In our tests on 74 crystals, 83 quadrupole couplings of various elements lay typically 10% from the measured ones, and within 25% four times in five, though small ones can be far off."}, "notes": ["The gradients are for atoms at rest. Vzz is the tensor's principal value of largest size. A coupling is the size of eQVzz/h, for the isotope's tabulated quadrupole moment Q (Stone, IAEA, INDC(NDS)-0833, 2021)."], "caution": "Some of these results are doubtful; see the notes after them.", "values": {"sites": {"Ca": {"Vzz_1e21_V_per_m2": -0.48, "asymmetry": 0.0, "isotope": "43Ca", "quadrupole_coupling_size_MHz": 0.478, "highest_NQR_line_MHz": 0.102}, "La": {"Vzz_1e21_V_per_m2": 6.31, "asymmetry": 0.0, "isotope": "139La", "quadrupole_coupling_size_MHz": 31.4, "highest_NQR_line_MHz": 6.73}, "Cu": {"Vzz_1e21_V_per_m2": 0.71, "asymmetry": 0.0, "Vzz_axis": "along c", "isotope": "63Cu", "quadrupole_coupling_size_MHz": 3.79, "highest_NQR_line_MHz": 1.89}}}, "structure": {"cell": {"a": 3.759, "c": 9.371}, "sites": [["Ca", "1a", 0, 0, 0], ["La", "2h", 0.5, 0.5, 0.3301], ["Cu", "1b", 0, 0, 0.5]], "relaxed_in": "r²SCAN", "starting_structure": "a calculated one from the Alexandria database"}, "ground_state": {"method": "r²SCAN", "program": "dft", "energy_above_hull_meV_per_atom": 53, "magnetic_order": "none"}, "notes_on_the_results": {"notes": ["By Löwdin's projections, Cu's d orbitals hold 9.68 electrons, and dxy + dx²−y² − (dxz + dyz)/2 − dz² is −0.02, with z along the axis of Vzz. These counts move charge from anions to cations, so they compare only between sites with like neighbours, and to about 0.03 electron. A positive imbalance makes Vzz more positive, but uneven p orbitals, which aren't counted, often outweigh it.", "At Ca and La, a coarser mesh of k-points may change the gradient by up to a quarter, or by 0.04 × 10²¹ V/m² where it is small."]}, "run_times": {"this_property": ["r²SCAN single point with electric field gradients (4 atoms, 7,744 k-points): 25 s on 16 vCPUs (Intel Xeon).", "r²SCAN single point with electric field gradients (4 atoms, 2,904 k-points): 34 s on 4 vCPUs (Intel Xeon).", "r²SCAN single point (4 atoms, 1,620 k-points): 25 s on 4 vCPUs (Intel Xeon).", "Together these used 11 vCPU-minutes."]}}